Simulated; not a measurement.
{"formula": "YSbO4", "space_group": "P2_1/c", "property": "electronic permittivity and Born charges", "method": {"name": "HSE06 perturbation theory, with the ions held, on the structure from r²SCAN", "program": "dft", "known_error": "In our tests of HSE06 on 19 crystals without moments, the electronic permittivity was typically 2% from the measured one, and at worst 35% too low."}, "notes": ["The indices and the reflectance, at normal incidence, hold well below the gap and above the vibrations, and the polarisability is by Clausius and Mossotti's relation. A single permittivity is a mean over directions, and the single index and the reflectance follow from the mean electronic permittivity. The principal indices are listed lowest first, and the birefringence is their spread.", "Tensors have x along a and y in the plane of a and b, and a Born tensor is that of the atom at its site's listed position, with a row for each direction of the field. An element's sites are numbered in the structure's order.", "The structure's stability wasn't tested in HSE06.", "The values leave out spin–orbit coupling.", "The remaining notes are on the crystal's structure and ground state.", "The gap in r²SCAN is typically 20 to 30% too narrow, by our tests."], "caution": "Some of these results are doubtful; see the notes after them.", "structure": {"cell": {"a": 7.585, "b": 5.345, "c": 7.482, "beta": 98.85}, "sites": [["Y", "4e", 0.1457, 0.2253, 0.3903], ["Sb", "4e", 0.3368, 0.7313, 0.1935], ["O", "4e", 0.1144, 0.5237, 0.1745], ["O", "4e", 0.1776, 0.0095, 0.1203], ["O", "4e", 0.3304, 0.6213, 0.9395], ["O", "4e", 0.4338, 0.0929, 0.8068]], "relaxed_in": "r²SCAN", "starting_structure": "a calculated one from the Alexandria database"}, "values": {"electronic_permittivity": 3.84, "refractive_index": 1.96, "principal_refractive_indices": [1.929, 1.968, 1.979], "birefringence": 0.05, "reflectance_below_the_gap": 0.105, "electronic_polarisability_Å3_per_formula_unit": 8.69, "electronic_permittivity_tensor": [[3.74, 0, 0.05], [0, 3.92, 0], [0.05, 0, 3.85]], "born_charges_e": [{"site": "Y", "mean": 3.86, "tensor": [[3.68, 0.21, -0.02], [-0.01, 4.08, 0.06], [-0.06, 0.03, 3.83]]}, {"site": "Sb", "mean": 4.98, "tensor": [[4.76, -0.19, 0.08], [0.32, 5.02, -0.12], [0.08, 0.54, 5.15]]}, {"site": "O1", "mean": -2.3, "tensor": [[-2.64, 0.01, -0.19], [-0.02, -2.3, 0.26], [-0.08, 0.25, -1.97]]}, {"site": "O2", "mean": -2.23, "tensor": [[-1.78, 0.29, -0.05], [0.32, -2.46, 0.37], [-0.05, 0.39, -2.45]]}, {"site": "O3", "mean": -2.19, "tensor": [[-1.52, -0.33, 0.26], [-0.33, -1.97, -0.14], [0.17, -0.01, -3.08]]}, {"site": "O4", "mean": -2.12, "tensor": [[-2.5, -0.66, -0.08], [-0.52, -2.36, -0.38], [-0.06, -0.36, -1.48]]}]}, "ground_state": {"method": "r²SCAN", "program": "dft", "energy_above_hull_meV_per_atom": 0, "magnetic_order": "none"}, "notes_on_the_results": {"notes": ["Those differ slightly, which adds to the error of any difference between the runs, and can by itself fail a check.", "The field's k-mesh was a little too coarse. So HSE06's response is corrected by two thirds of the change that r²SCAN shows from that mesh to a converged one, since HSE06's electronic permittivity changed by about that share in our tests. Uncorrected, the mean electronic permittivity is 3.79."]}, "run_times": {"this_property": ["HSE06 single point (24 atoms, 8 k-points): 15 s on 16 vCPUs (Intel Xeon).", "HSE06 DFPT permittivity and Born charges with their ground state (24 atoms, 8 k-points): 6.1 min on 16 vCPUs (Intel Xeon).", "r²SCAN DFPT permittivity and Born charges with their ground state (24 atoms, 8 k-points): 60 s on 16 vCPUs (Intel Xeon).", "r²SCAN DFPT permittivity and Born charges with their ground state (24 atoms, 32 k-points, further k-points of its own for the field's response): 20 s on 16 vCPUs (AMD EPYC).", "Together these used 2.0 vCPU-hours."]}}